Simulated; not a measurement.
{"formula": "Sr3Pd", "space_group": "Cmcm", "property": "one free layer's structure and bands, and the energy to peel it off the crystal", "method": {"name": "r²SCAN+rVV10", "program": "dft", "known_error": "In our tests its exfoliation energies lay within the wide scatter of measurements for three crystals and 35% under the one measurement for a fourth, and of gapless layers only graphene has been compared, whose work function it put 0.3 eV too low."}, "notes": ["The layer's values leave out spin–orbit coupling.", "The layer was relaxed with about 14 Å of vacuum between its images, keeping its symmetry, and wasn't tested for distortions or unstable vibrations. Its cell is converged to about 0.3% by its stress, with any steps made between relaxations in fixed cells.", "The space group and the ground state are the bulk crystal's, as are the sizes of the errors in the later notes, though their warnings about the method hold for the layer too."], "caution": "Some of these results are doubtful; see the notes after them.", "values": {"exfoliation_energy_meV_per_Å2": 51.3, "exfoliation_energy_meV_per_atom": 283, "layer_band_gap_eV": 0.0, "layer_states_at_fermi_level_per_eV_per_atom": 0.74, "layer_work_function_eV": 2.79, "layer_magnetic_order": "none", "layer_thickness_between_outermost_nuclei_Å": 4.46, "layer_strain_when_freed_percent": {"least": -0.2, "greatest": 1.3}, "layer_spacing_in_the_crystal_Å": 7.01, "shortest_contact_between_layers_Å": 4.33}, "structure": {"free_layer": {"layer_group_in_its_standard_setting": "pmmn", "cell": {"a": 4.263, "b": 10.474, "gamma": 90.0}, "columns": ["element", "x", "y", "height_Å"], "atoms": [["Sr", 0.75, 0.25, -2.229], ["Sr", 0.25, 0.5729, -1.397], ["Sr", 0.25, 0.9271, -1.397], ["Sr", 0.75, 0.0729, 1.397], ["Sr", 0.75, 0.4271, 1.397], ["Sr", 0.25, 0.75, 2.229], ["Pd", 0.25, 0.25, -0.108], ["Pd", 0.75, 0.75, 0.108]], "relaxed_in": "r²SCAN+rVV10"}, "bulk_crystal": {"cell": {"a": 4.27, "b": 14.028, "c": 10.342}, "sites": [["Sr", "4c", 0, 0.0866, 0.25], ["Sr", "8f", 0, 0.3524, 0.071], ["Pd", "4c", 0, 0.7442, 0.25]], "relaxed_in": "r²SCAN+rVV10", "starting_structure": "a calculated one from the Open Quantum Materials Database"}}, "ground_state": {"method": "r²SCAN+rVV10", "program": "dft", "energy_above_hull_meV_per_atom": 14, "magnetic_order": "none"}, "notes_on_the_results": {"notes": ["Those differ slightly, which adds to the error of any difference between the runs, and can by itself fail a check.", "The shortest contact between the crystal's layers is Sr–Sr, which may be partly a chemical bond, unlike those in the van der Waals crystals of our tests."]}, "run_times": {"this_property": ["r²SCAN+rVV10 single point, 9 runs (8 atoms, 780 k-points): 21 to 53 s each on 16 vCPUs, summing to 5.1 min.", "r²SCAN+rVV10 single point, 2 runs (8 atoms, 78 k-points, cell with vacuum): 59 to 81 s each on 4 vCPUs (AMD EPYC).", "r²SCAN+rVV10 single point, 2 runs (8 atoms, 78 k-points, spin-polarised, cell with vacuum): 1.8 to 2.2 min each on 16 vCPUs (AMD EPYC).", "r²SCAN+rVV10 relaxation in a fixed cell, 4 runs (8 atoms, 78 k-points, cell with vacuum): from 63 s (3 steps) to 85 s (5 steps) on 16 vCPUs (AMD EPYC), summing to 4.9 min.", "r²SCAN+rVV10 single point with band energies (8 atoms, 78 k-points, bands at 90 k-points, cell with vacuum): 39 s on 16 vCPUs (AMD EPYC).", "Together these used 4.1 vCPU-hours."]}}